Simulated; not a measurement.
{"formula": "NdCrOS2", "space_group": "C2/m", "property": "lattice thermal conductivity", "of": {"temperature_K": 300}, "method": {"name": "the phonons' Boltzmann equation with three-phonon, four-phonon and isotope scattering but none by spins, and wave-like tunnelling between branches, on forces from r²SCAN", "program": "Our DFT code, phono3py 4.13 and FourPhonon 1.3, with our own scripts for the force constants", "known_error": "In our test of r²SCAN near 300 K on 44 crystals that are bonded in three dimensions, it lay typically 13% above single crystals' measured values and 50% above polycrystals', and one in ten was off by a factor of 2. None of those was a metal or a magnet, or held hydrogen."}, "notes": ["The conductivity is a mean over directions, for the perfect lattice as it is at 0 K, whether or not that survives to this temperature.", "The forces are those of the ferromagnetic state that was calculated, at 0 K. Heat that the spins carry is left out, and so is their scattering of phonons. That scattering would lower the lattice's part, above all where the spins are disordered. In our test at 300 K, MnF₂, MnO and MnTe, and NiO and Fe₂O₃ with a U, came out at 0.7 to 1.4 times their measured conductivities, but Cr₂O₃ at 3.4 times.", "The strongest bonds set the cubic forces' share, which says little of a loosely held atom.", "The carriers' medians are weighted by the heat that each mode carries, and that of the free path needn't be the product of the other two. These medians follow whichever modes still carry the heat, so more scattering can raise them.", "Branches are counted from the lowest at each wavevector.", "The phonons' mesh has 910 wavevectors, and a listed mode's share of the heat is that of all its equivalent wavevectors together. The modes nearest Γ also stand for the longer waves that the mesh misses, so their shares, and those of the lowest frequencies, depend on the mesh.", "Tunnelling between branches is in the conductivity, and is left out of the shares of the heat and of the medians.", "The grains' walls are taken to scatter every phonon. The values by axis within one grain include tunnelling.", "The 4f levels of Nd, which scatter phonons and hold heat in a real crystal, are left out.", "An element's sites are numbered in the order in which the structure lists them.", "The heat capacity and the diffusivity too are the vibrations' alone.", "Wavevectors q are in the reciprocal axes of the conventional cell.", "Our tests of these vibrations against measurement had no crystal with a partly filled 4f shell in the core.", "The remaining notes are on the crystal's structure and ground state.", "Nd is calculated as trivalent, with its 4f electrons held in the core, so their moment and levels are left out. Its PAW file is pslibrary's, regenerated with an added f projector that was set by agreement with VASP.", "r²SCAN can choose the wrong magnetic order, or give one to a crystal that really has none."], "caution": "Some of these results are doubtful; see the notes after them.", "structure": {"cell": {"a": 11.519, "b": 3.694, "c": 7.926, "beta": 89.95}, "sites": [["Nd", "4i", 0.2345, 0, 0.707], ["Cr", "2a", 0, 0, 0], ["Cr", "2d", 0, 0.5, 0.5], ["O", "4i", 0.335, 0, 0.4401], ["S", "4i", 0.0438, 0, 0.3018], ["S", "4i", 0.3645, 0, 0.0296]], "relaxed_in": "r²SCAN", "starting_structure": "a measured one from the Crystallography Open Database"}, "values": {"conductivity_W_per_m_K": 8.3, "conductivity_by_axis_W_per_m_K": {"a": 7.1, "b": 12, "c": 6.1}, "isotopically_pure_conductivity_W_per_m_K": 8.5, "conductivity_in_100_nm_grains_W_per_m_K": 5.2, "conductivity_by_axis_within_one_100_nm_grain_W_per_m_K": {"a": 4.0, "b": 8.3, "c": 3.2}, "frequency_below_which_heat_is_carried_in_100_nm_grains_cm-1": {"50%": 101, "90%": 262}, "percent_of_heat_by_the_lowest_three_branches_in_100_nm_grains": 49, "lattice_thermal_diffusivity_mm2_per_s": 3.9, "isochoric_heat_capacity_MJ_per_m3_K": 2.12, "heat_carriers": {"median_free_path_nm": 47, "median_speed_km_per_s": 2.8, "median_lifetime_ps": 16, "percent_of_heat_capacity_that_carries_half_the_heat": 1.1}, "frequency_below_which_heat_is_carried_cm-1": {"50%": 65, "90%": 208}, "percent_of_heat_by_frequency_cm-1": {"0 to 50": 35, "50 to 100": 32, "100 to 150": 11, "150 to 200": 12, "200 to 250": 4, "250 to 300": 3, "over 300": 4}, "percent_of_heat_by_branch": {"1": 21, "2": 21, "3": 24, "4": 4, "5": 5, "6": 3, "7 to 30": 22}, "modes_that_carry_the_most_heat": [{"branch": 3, "at": "q = (0, 1/13, 0)", "equivalent_wavevectors": 2, "frequency_cm-1": 41, "speed_km_per_s": 5.8, "lifetime_ps": 66, "percent_of_heat": 3.1}, {"branch": 3, "at": "q = (0, 0, 1/7)", "equivalent_wavevectors": 2, "frequency_cm-1": 37, "speed_km_per_s": 6.1, "lifetime_ps": 66, "percent_of_heat": 2.8}, {"branch": 3, "at": "q = (1/5, 0, 0)", "equivalent_wavevectors": 2, "frequency_cm-1": 33, "speed_km_per_s": 5.6, "lifetime_ps": 66, "percent_of_heat": 2.3}, {"branch": 1, "at": "q = (1/5, 0, 0)", "equivalent_wavevectors": 2, "frequency_cm-1": 19, "speed_km_per_s": 3.2, "lifetime_ps": 150, "percent_of_heat": 1.7}, {"branch": 3, "at": "q = (1/5, 1/13, 0)", "equivalent_wavevectors": 4, "frequency_cm-1": 53, "speed_km_per_s": 5.6, "lifetime_ps": 26, "percent_of_heat": 1.7}, {"branch": 3, "at": "q = (0, 1/13, 1/7)", "equivalent_wavevectors": 4, "frequency_cm-1": 54, "speed_km_per_s": 5.4, "lifetime_ps": 26, "percent_of_heat": 1.6}, {"branch": 1, "at": "q = (1/5, 1/13, 0)", "equivalent_wavevectors": 4, "frequency_cm-1": 29, "speed_km_per_s": 3.2, "lifetime_ps": 73, "percent_of_heat": 1.6}, {"branch": 3, "at": "q = (1/5, 0, 1/7)", "equivalent_wavevectors": 2, "frequency_cm-1": 49, "speed_km_per_s": 5.6, "lifetime_ps": 51, "percent_of_heat": 1.6}], "heat_capacity_weighted_anharmonic_linewidth_percent_of_frequency": 0.82, "cubic_forces_at_classical_thermal_displacements_percent_of_harmonic": 15, "four_phonon_percent_of_heat_carrying_phonons_scattering": 4, "tunnelling_percent_of_conductivity": 2}, "ground_state": {"method": "r²SCAN", "program": "our DFT code", "energy_above_hull_meV_per_atom": 0, "magnetic_order_without_4f_moments": "ferromagnetic", "kind_of_order_is_decided_in_this_method": false}, "notes_on_the_results": {"notes": ["The force constants were fitted to the forces in 142 randomly displaced supercells, without the long-range forces of Born charges, which couldn't be calculated.", "The conductivity would be 5% higher without four-phonon scattering, and unchanged in the relaxation-time approximation.", "Our own correction for the longest sound waves, which phono3py's mesh samples poorly, gives 12% of the conductivity.", "By the fitted force constants, the lowest optical mode at Γ is 100 cm⁻¹, moving the atoms mostly along a, with 98% of its kinetic energy on Nd; and the lowest mode of the waves that double the cell, at q = (0, 0, 1/2), is 54 cm⁻¹, moving the atoms mostly along a, with 68% of its kinetic energy on Nd, 13% on Cr (13% on Cr2) and 12% on S (11% on S1). A mode can be low because its atoms are heavy, so these shares needn't show which atom is held most loosely.", "A separate calculation of its harmonic spectrum, by frozen waves, found no imaginary mode at its own wavevectors.", "The remaining notes are on the crystal's structure and ground state.", "The magnetic order is undecided, since the lowest states are too close to rank with confidence.", "The gap depends on the order: in r²SCAN and on the same k-points, another state, with opposed spins and no net moment, has a gap that is 0.07 eV wider.", "Without a U, the gap in r²SCAN of a compound with moments on an open d shell can be several times too narrow."]}, "run_times": {"this_property": ["Drawing of randomly displaced supercells: 3 s on 4 vCPUs (Intel Xeon).", "Our DFT code, r²SCAN single point, 142 runs (spin-polarised): from 11 s (40 atoms, 2×2×2 k-mesh) to 50 s (50 atoms, 3×3×3 k-mesh) on 16 vCPUs (AMD EPYC), summing to 44 min.", "Our DFT code, r²SCAN single point, 4 runs (30 atoms, 2×2×2 k-mesh, spin-polarised): 24 to 25 s each on 4 vCPUs (AMD EPYC), summing to 97 s.", "Our DFT code, PBEsol+U single point, 13 runs (10 atoms, spin-polarised): from 6 s (30 k-points, light settings) to 34 s (240 k-points) on 4 vCPUs (AMD EPYC), summing to 3.0 min.", "Our DFT code, PBEsol+U single point (10 atoms, 588 k-points, spin-polarised): 26 s on 16 vCPUs (AMD EPYC).", "Our DFT code, PBEsol+U search for the lowest filling of the orbitals, 2 runs (10 atoms, 24 k-points, spin-polarised, light settings): 6 to 10 s each on 4 vCPUs (AMD EPYC).", "Our DFT code, PBEsol+U relaxation (10 atoms, 240 k-points, spin-polarised, 6 steps): 66 s on 16 vCPUs (AMD EPYC).", "Our DFT code, PBEsol+U single point with band energies, 3 runs (10 atoms, 588 k-points, spin-polarised): from 26 s (bands at 15 k-points) to 34 s (bands at 238 k-points) on 16 vCPUs (AMD EPYC), summing to 89 s.", "phono3py and FourPhonon, phonon Boltzmann transport with three-phonon scattering and randomly sampled four-phonon processes, after a fit of force constants to given forces (10 atoms, 910 three-phonon q-points): 4.2 min on 16 vCPUs (AMD EPYC).", "Together these used 14 vCPU-hours."]}}